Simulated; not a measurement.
{"formula": "Ga7AlAs8", "space_group": "F-43m", "property": "a dopant's or impurity's charge states, levels and formation energy", "of": {"defect": "interstitial Au"}, "series": ["Guests between the atoms in Ga7AlAs8 (F-43m)", "Au between the atoms in different crystals"], "results": {"r²SCAN": {"method": {"name": "r²SCAN supercell at one k-point, searched from several starting structures in PBEsol, corrected for its size, and set against HSE06's band edges, with the energies of the states that are stable or nearly so from a larger supercell of 128 atoms at four k-points", "program": "VASP 6.6.1 for the supercells and the alignment of the band edges, and our DFT code for the host's permittivities, gap in HSE06 and competing phases, with our own scripts for the search, the relaxations and the size correction", "known_error": "As it's run here, against 10 measured levels of interstitials (all in Si or Ge), this method was 0.08 eV off on average, or 7% of the gap (18% at worst), where guessing mid-gap is 27% off. Any that it didn't find in the gap (2) count as at its edge. That passed our mark. As it's run here, against 33 measured levels of 4d and 5d metals on a site (21 in Si or Ge), this method was 0.18 eV off on average, or 14% of the gap (35% at worst), and mostly too high, where guessing mid-gap is 26% off. Any that it didn't find in the gap (5) count as at its edge. That passed our mark. The tests of the method as it's run here weren't blind: the calculation, and our rules for which values count, were refined after results on those cases had been seen, though nothing was fitted to them. Formation energies were checked only for 8 interstitial 3d metals in Si, and were 0.43 eV (16%) from measured ones on average, and mostly too low.", "formation_energies": "They are VASP's, all lowered by 0.01 eV, which is our DFT code's difference from it on single points at a charge of +1, each with its own elements. That is because VASP's PAW files here are lighter."}, "values": {"host_band_gap_in_HSE06_eV": 1.48, "stable_charges": [1, -1], "transition_levels": [{"charges": "+1/-1", "above_valence_band_eV": 1.2, "below_conduction_band_eV": 0.28}], "formation_energy_with_fermi_level_at_valence_band_top_eV": {"+1": 1.74, "0": 3.07, "-1": 4.14}, "formation_energy_with_fermi_level_in_mid_gap_eV": 2.48, "growth_for_these_energies": {"favours_the_defect": "most", "chemical_potentials_from_elements_at_0_K_eV": {"Au": 0.0}, "in_equilibrium_with": ["elemental Au"]}}, "bader_charges": {"method": "Bader's partition of r²SCAN's density in our DFT code, on VASP's structures and spins, in units of e. They are usually much smaller than formal charges.", "by_the_cell's_charge": {"+1": {"guest": -0.47, "nearest_neighbours": [{"element": "Ga", "count": 2, "mean_charge": 0.77, "in_the_perfect_crystal": 0.77}, {"element": "Al", "count": 1, "mean_charge": 2.13, "in_the_perfect_crystal": 2.1}, {"element": "As", "count": 3, "mean_charge": -0.82, "in_the_perfect_crystal": -1.0}]}, "−1": {"guest": -0.36, "nearest_neighbours": [{"element": "Ga", "count": 1, "mean_charge": 0.31, "in_the_perfect_crystal": 0.77}, {"element": "As", "count": 2, "mean_charge": -0.78, "in_the_perfect_crystal": -0.94}]}}}, "second_code": {"method": "Our DFT code repeated the stable states in r²SCAN as single points on VASP's structures and spins, with its own PAW files and its own energies of the elements. It then searched each for a lower electronic state, with the spin free and the atoms held. The structures, the band edges, any change in a larger supercell and any hydrogen-like estimate are taken from the first calculation, so those aren't checked.", "levels_above_valence_band": {"(+1/−1)": {"VASP_eV": 1.2, "dft_eV": 1.21, "difference_as_percent_of_the_gap": 0.6}}, "formation_energy_from_the_elements_in_mid_gap": {"VASP_eV": 2.49, "dft_eV": 2.48, "difference_as_percent": -0.4}, "search_by_charge": {"+1": "It found no state more than 0.05 eV lower.", "−1": "It found no state more than 0.05 eV lower."}}, "g0w0": {"method": "Our DFT code ran G₀W₀ from r²SCAN, without spin–orbit coupling, on the host's own cell, with a k-mesh of 2×2×2, and on the defect's closed shells, with the supercell's 64 sites and one k-point. A closed shell's quasiparticle gives the level with the atoms held, and our own code corrects that for the cell's size, taking its charge as a point. VASP's energy of the relaxation that follows is added where an electron leaves, and subtracted where one arrives. A level that takes several electrons at once is the mean of its steps. These levels weren't converged in the cell's size or checked against measurements, and a d or f level can depend strongly on the functional from which G₀W₀ starts.", "host's_gap_eV": 1.55, "levels": {"(+1/−1)": {"r²SCAN's_level_as_percent_of_HSE06's_gap": 81, "no_value_in_G₀W₀": "Some of the charge went to a band."}}}}, "HSE06": {"method": {"name": "HSE06 supercell at one k-point, with the atoms relaxed from where r²SCAN left them after a search in PBEsol, and corrected for its size, with r²SCAN's changes of energy in a larger supercell of 128 atoms at four k-points", "program": "Our DFT code, after the semilocal runs in VASP 6.6.1, with our own scripts for the search, the relaxations and the size correction", "known_error": "As it's run here, against 9 measured levels of interstitials (all in Si or Ge), this method was 0.13 eV off on average, or 12% of the gap (28% at worst), where guessing mid-gap is 26% off. Any that it didn't find in the gap (2) count as at its edge. That missed our pass mark, since it lacked over a fifth of the levels. It gave no value for 1 more. As it's run here, against 33 measured levels of 4d and 5d metals on a site (21 in Si or Ge), this method was 0.12 eV off on average, or 10% of the gap (32% at worst), and mostly too high, where guessing mid-gap is 26% off. Any that it didn't find in the gap (6) count as at its edge. That passed our mark. The tests of the method as it's run here weren't blind: the calculation, and our rules for which values count, were refined after results on those cases had been seen, though nothing was fitted to them."}, "values": {"host_band_gap_eV": 1.48, "stable_charges": [1, -1], "transition_levels": [{"charges": "+1/-1", "above_valence_band_eV": 1.24, "below_conduction_band_eV": 0.24}]}}, "DD-RSH-CAM": {"method": {"name": "DD-RSH-CAM supercell at one k-point, with the atoms relaxed from where r²SCAN left them after a search in PBEsol, and corrected for its size, with r²SCAN's changes of energy in a larger supercell of 128 atoms at four k-points", "program": "Our DFT code, after the semilocal runs in VASP 6.6.1, with our own scripts for the search, the relaxations and the size correction", "known_error": "As it's run here, against 9 measured levels of interstitials (all in Si or Ge), this method was 0.23 eV off on average, or 20% of the gap (54% at worst), and mostly too high, where guessing mid-gap is 26% off. Any that it didn't find in the gap (2) count as at its edge. That missed our pass mark, since it lacked over a fifth of the levels. It gave no value for 1 more. As it's run here, against 31 measured levels of 4d and 5d metals on a site (21 in Si or Ge), this method was 0.17 eV off on average, or 13% of the gap (32% at worst), and mostly too high, where guessing mid-gap is 25% off. Any that it didn't find in the gap (6) count as at its edge. That passed our mark. It gave no value for 2 more. The tests of the method as it's run here weren't blind: the calculation, and our rules for which values count, were refined after results on those cases had been seen, though nothing was fitted to them."}, "values": {"host_band_gap_eV": 1.71, "stable_charges": [1, -1], "transition_levels": [{"charges": "+1/-1", "above_valence_band_eV": 1.28, "below_conduction_band_eV": 0.42}]}}}, "formation_energy_from_the_elements_in_mid_gap": {"about": "The guest comes from its element at 0 K, and any atom that it replaces returns to its own, so no compound limits their chemical potentials. The Fermi level is in the middle of HSE06's gap, and each method has its own lowest charge there. The elements have r²SCAN's structures and magnetic orders in each method, but for weak moments and moves worth under 0.05 eV, and any change that r²SCAN found in a larger supercell is added in each. Unless it's noted otherwise, the r²SCAN and rev-vdW-DF2 values are VASP's, shifted by our DFT code's difference from it on single points in r²SCAN. The HSE06 value comes from the same code and supercells as its levels, with no dispersion forces. The rev-vdW-DF2 value comes from single points in VASP on r²SCAN's structures and spins, at each charge within 0.5 eV of the lowest in r²SCAN. HSE06's and rev-vdW-DF2's formation energies haven't been checked against measurements.", "r²SCAN": {"program": "VASP, shifted towards our DFT code", "charge": 1, "energy_eV": 2.48}, "HSE06": {"program": "our DFT code", "charge": 1, "energy_eV": 2.45, "by_charge_with_fermi_level_at_valence_band_top_eV": {"+1": 1.71, "−1": 4.2}}, "rev-vdW-DF2": {"program": "VASP, shifted towards our DFT code", "charge": 1, "energy_eV": 2.45}, "agreement": {"on_the_sign": "they agree", "spread_eV": 0.03, "spread_as_percent_of_the_mean_size": 1}}, "explaining_quantities": {"about": "These are for the first supercell, and the charges that came out stable, except those whose energy is only an estimate. Each functional relaxes from the last one's structure, and stops once it's predicted to gain under 8 meV more (16 in r²SCAN, after its first step), so distances may be a few hundredths of an Å off its own minimum, or still the last one's. One k-point can split bonds that should be equal, by as much as 6% for a soft centre in a narrow gap, and so a splitting of that size doesn't show a real distortion. A guest's move off its site may be false too. Orbitals are Kohn–Sham ones at the supercell's one k-point, which misses the band edges, and count from that functional's own valence-band top with no correction for the cell's charge, so they aren't transition levels. The nearest atoms needn't all be bonded.", "host_band_edges_on_r²SCAN's_structure_with_the_mean_potentials_aligned": {"r²SCAN": {"valence_band_top_eV": 0.0, "conduction_band_bottom_eV": 1.06}, "HSE06": {"valence_band_top_eV": -0.17, "conduction_band_bottom_eV": 1.31}}, "host_static_permittivity_in_r²SCAN_principal_values": [13.1, 13.1, 13.1], "r²SCAN": {"moments_and_shares": "within VASP's atomic spheres", "by_charge": {"+1": {"nearest_atoms_Å": {"Ga": [2.44, 2.67], "As": [2.47, 2.56, 2.66], "Al": [2.64]}, "largest_move_of_a_host_atom_Å": 0.41, "the_cell's_moment_μB": 0, "highest_filled_orbital": {"eV": -0.14, "percent_on_the_guest": 4}, "lowest_empty_orbital": {"eV": 1.45, "percent_on_the_guest": 6}}, "-1": {"nearest_atoms_Å": {"As": [2.39, 2.47, 3.15], "Ga": [2.56]}, "largest_move_of_a_host_atom_Å": 1.77, "the_cell's_moment_μB": 0, "highest_filled_orbital": {"eV": 0.49, "percent_on_the_guest": 4}, "lowest_empty_orbital": {"eV": 1.58, "percent_on_the_guest": 1}}}}, "HSE06": {"moments_and_shares": "Hirshfeld's and Voronoi's, in our DFT code", "by_charge": {"+1": {"nearest_atoms_Å": {"Ga": [2.45, 2.69], "As": [2.46, 2.55, 2.65], "Al": [2.64]}, "largest_move_of_a_host_atom_Å": 0.41, "the_cell's_moment_μB": 0, "highest_filled_orbital": {"eV": -0.17, "percent_on_the_guest": 3}, "lowest_empty_orbital": {"eV": 1.87, "percent_on_the_guest": 5}}, "-1": {"nearest_atoms_Å": {"As": [2.39, 2.47, 3.14], "Ga": [2.55]}, "largest_move_of_a_host_atom_Å": 1.77, "the_cell's_moment_μB": 0, "highest_filled_orbital": {"eV": 0.57, "percent_on_the_guest": 2}, "lowest_empty_orbital": {"eV": 1.98, "percent_on_the_guest": 1}}}}, "DD-RSH-CAM": {"moments_and_shares": "Hirshfeld's and Voronoi's, in our DFT code", "by_charge": {"+1": {"nearest_atoms_Å": {"Ga": [2.45, 2.69], "As": [2.47, 2.55, 2.65], "Al": [2.64]}, "largest_move_of_a_host_atom_Å": 0.41, "the_cell's_moment_μB": 0, "highest_filled_orbital": {"eV": -0.17, "percent_on_the_guest": 3}, "lowest_empty_orbital": {"eV": 1.98, "percent_on_the_guest": 6}}, "-1": {"nearest_atoms_Å": {"As": [2.4, 2.47, 3.13], "Ga": [2.56]}, "largest_move_of_a_host_atom_Å": 1.78, "the_cell's_moment_μB": 0, "highest_filled_orbital": {"eV": 0.61, "percent_on_the_guest": 2}, "lowest_empty_orbital": {"eV": 2.09, "percent_on_the_guest": 1}}}}}, "structure": {"host": {"relaxed_in": "r²SCAN", "relaxed_by": "our DFT code", "cell": {"a": 11.34}, "sites": [["Ga", "4a", 0, 0, 0], ["Ga", "24g", 0.0002, 0.25, 0.25], ["Al", "4b", 0.5, 0.5, 0.5], ["As", "16e", 0.3751, 0.3751, 0.3751], ["As", "16e", 0.875, 0.875, 0.875]], "starting_structure": "an ordered model of a disordered alloy, made by putting other elements into a structure from the Materials Project or the Crystallography Open Database and relaxing it with the learned potential PET-OMat"}, "defect_in_r²SCAN": {"supercell_vectors_Å": [[0.0, 11.34, 0.0], [-11.34, 0.0, 0.0], [0.0, 0.0, 11.34]], "the_16_nearest_atoms_from_the_guest_by_charge_Å": {"+1": [["Ga", -0.36, -2.25, -0.87], ["As", -2.2, -0.41, 1.04], ["As", 1.06, -0.55, -2.26], ["Al", -0.62, 0.96, 2.38], ["As", 0.89, 2.35, 0.85], ["Ga", 2.43, 0.92, -0.65], ["As", -1.92, 2.24, -2.01], ["Ga", -3.43, 0.9, -0.6], ["Ga", -0.53, 0.87, -3.51], ["As", 0.91, -3.46, 0.8], ["Ga", 2.27, -1.94, 2.18], ["As", 0.87, -0.53, 3.64], ["Ga", -0.53, 3.72, -0.62], ["As", 3.75, -0.55, 0.8], ["As", -2.02, -3.42, -2.1], ["Ga", -3.39, -2.11, 2.3]], "-1": [["As", 0.65, 1.6, -1.65], ["As", 0.65, -1.7, 1.66], ["Ga", -1.99, -1.16, 1.11], ["As", -2.41, 1.33, 1.53], ["As", -2.41, -1.58, -1.4], ["Al", 1.88, 2.71, 0.08], ["Ga", 1.9, -0.11, -2.8], ["Ga", 1.94, -0.14, 3.01], ["Ga", 1.93, -3.04, 0.09], ["As", 3.27, 1.3, 1.52], ["As", 3.26, -1.54, -1.33], ["Ga", -0.98, 2.7, 2.94], ["Ga", -1.06, 2.79, -2.84], ["Ga", -0.98, -2.98, -2.76], ["Ga", -1.04, -2.98, 2.94], ["As", 0.46, 4.1, 1.52]]}}}, "notes": {"on all the methods": ["Charges from +3 to −1 were calculated, in a supercell of 64 atoms whose images lie 11.3 Å apart. There, at one mean-value k-point, away from Γ, VASP relaxed 116 defect structures with PBEsol, and then, with r²SCAN, the best at each charge that the defect held. A relaxation stops, often at its first step in the second functional, once it is predicted to gain under 4 meV more in the first or 8 meV in the second (16 after its first step), and that gain is counted. One that runs out of steps may have up to 50 meV left. The size correction (after Kumagai and Oba) uses a static permittivity of 13.1. Of the structures in PBEsol, 72 began from random places, at charges of +1, 0 and −1, and 13 of these came to no usable end. An earlier best structure at each such charge was also relaxed further in PBEsol, towards a tolerance of 0.2 meV. Where PBEsol left other forms near the best there, the lowest few were relaxed in r²SCAN too. Last, two in PBEsol began from the best structure of a nearby charge. That stage, with its finds carried to nearby charges, lowered the first supercell's own state by 0.13 eV at 0 and 0.52 eV at −1. Since the first supercell's size can decide between close structures, five more of them, at charges of +1 and −1, were relaxed in r²SCAN in a larger one too. No clearly lower state came of that.", "Only its likeliest places and some random ones were calculated, so a lower one may have been missed.", "A guest that takes a host atom's site, and leaves that atom between the others, can count as this defect too, but the search often misses such forms. The values aren't compared with those of the two as separate defects, which may cost less.", "Only the nearest neighbours are listed, so longer bonds may be left out.", "Every value leaves out spin–orbit coupling, which in r²SCAN narrows the host's gap by 0.10 eV (10%). It is strong in the 5d shell of Au, so any level or spin that involves that shell is less sure.", "The host was relaxed with its symmetry kept. On a coarser k-mesh that both codes took, VASP's gap with the supercell's PAW files differs from our DFT code's in HSE06 by −0.015 eV (−1.0%), and in DD-RSH-CAM by −0.066 eV (−3.8%). The conduction-band bottom is set by our DFT code's gap, so depths below it from VASP's cells would change by as much against VASP's own.", "DD-RSH-CAM's share of exact exchange comes from the electronic permittivity in r²SCAN, and wasn't made self-consistent. Fitted to the screening in the random-phase approximation on r²SCAN's bands, its inverse range is 1.20 Å⁻¹.", "The search can still miss a lower structure. In 91 settled defects of a random sample, twelve further random starting structures at each charge that they held lowered the least energy at some Fermi level by over 0.1 eV in 11, in r²SCAN's first supercell. The median of those falls was 0.4 eV (17% of the gap), and the largest 1.9 eV. Counting unstable charges too, 27 of 424 states fell by over 0.1 eV. This record's search had one more round than was tested there, and how often that still misses a structure wasn't measured.", "At a charge of 0, the search's last stage replaced its earlier state, for a gain of under 0.5 eV. That earlier state could still be the lower in a larger supercell or a hybrid.", "To scale any error here, 0.1 eV is 6.7% of this crystal's gap in HSE06. The tests and other runs of ours that the methods' notes cite mostly used earlier builds of the programs."], "on r²SCAN": ["Aligned by the mean electrostatic potential, HSE06's valence-band top lies 0.17 eV below r²SCAN's, and its conduction-band bottom 0.25 eV above r²SCAN's, whose gap is 1.06 eV with the supercell's settings. Unless it is said below, a deep level stays put while those edges move, so its depth changes by that edge's shift.", "With r²SCAN, VASP also relaxed the states that are stable or nearly so in a larger supercell, of 128 atoms whose images lie 16.0 Å apart, and corrected them likewise. That changed their energies by +0.05 eV at +1, +0.11 eV at 0 and +0.16 eV at −1. In that cell they and the perfect crystal were last relaxed with four k-points in place of one, which by itself changed their energies by up to 0.06 eV. The results include those changes, while the structures and the relaxation that follows a capture are the first cell's. Any other charge takes the change of the nearest one that was repeated. Counting from the valence-band top, the first cell alone gave (+1/−1) at 1.14 eV.", "The level (+1/−1) takes more than one electron at once (negative U), and there the charge 0 lies 0.14 eV higher.", "At a charge of +1, it has 2 Ga at 2.44 to 2.67 Å, 3 As at 2.47 to 2.66 Å and 1 Al at 2.64 Å. At a charge of −1, it has 2 As at 2.39 to 2.47 Å and 1 Ga at 2.56 Å, and one Ga atom has moved 1.8 Å away from it.", "The atoms then move, by 5.4 amu^½ Å in mass-weighted distance, and give 0.29 eV to phonons, so the emission peaks at 0.77 eV. By the forces that set off that motion, the phonons' mean energy is 18 meV, and so the Huang–Rhys factor is 16. That makes the band 0.17 eV wide at half its height in the cold, and 0.30 eV at 300 K. The two states' parabolas cross 0.51 eV up, which is the classical barrier to capture without light. Any error in HSE06's gap passes into these energies. That isn't among the levels above, since the state at a charge of 0 misses being stable by 0.14 eV where it comes nearest. In that state, with one unpaired electron and 39% of the atoms' spin on one Ga, it has 2 As at 2.38 to 2.48 Å and 1 Ga at 2.47 Å, and one Ga atom has moved 1.4 Å away from it. Stiff modes rule the phonons' mean energy, so the Huang–Rhys factor is a lower bound. This isn't the light of a transition within Au's own d or f shells, which wasn't calculated. In our tests of an earlier version of this method in GaN, emission peaks were 0.15 to 0.9 eV too low, or 4 to 26% of its gap.", "Where Au has a partly filled d or f shell, its levels are less sure, since r²SCAN misplaces such a shell.", "The chemical potentials rest on energies at 0 K in r²SCAN, by our DFT code, of the elements, the host and any competing phases, each relaxed within its symmetry and searched for lower magnetic states in small cells. Those phases were picked from lists of known and predicted crystals by earlier calculations and learned potentials' estimates, so one may have been missed. Unmeasured cells that seem to be only the host with a little of the guest weren't counted."], "on HSE06": ["Our DFT code then relaxed the perfect cell and three of the defect's structures in HSE06, on the same lattice. The perfect cell's atoms hardly moved. The valence-band top and the gap of 1.48 eV are HSE06's by our DFT code for the crystal's own cell, whose atoms were relaxed likewise, but on a k-mesh and with its symmetry kept. That hardly changed the gap.", "At each structure's end our DFT code searched for a lower electronic state, with the net spin free. The atoms were held in that search, so it can miss a state that is lower only once they have moved. For the states that count it found none more than 0.03 eV lower.", "With r²SCAN, VASP also relaxed the states that are stable or nearly so in a larger supercell, of 128 atoms whose images lie 16.0 Å apart, and corrected them likewise. That changed their energies by +0.05 eV at +1, +0.11 eV at 0 and +0.16 eV at −1. In that cell they and the perfect crystal were last relaxed with four k-points in place of one, which by itself changed their energies by up to 0.06 eV. HSE06 wasn't run in that cell, and its energies at those charges are given the same changes. Any other charge takes the change of the nearest one that was repeated.", "As the Fermi level rises through the gap, the defect's charge goes from +1 to −1. (+1/−1) lies 1.24 eV above the valence-band top and 0.24 eV below the conduction-band bottom. It takes more than one electron at once (negative U), and there the charge 0 lies 0.17 eV higher.", "Counting from the valence-band top, the study from r²SCAN's energies, in the same gap, has (+1/−1) at 1.20 eV.", "At a charge of +1, it has 2 Ga at 2.45 to 2.69 Å, 3 As at 2.46 to 2.65 Å and 1 Al at 2.64 Å. At a charge of −1, it has 2 As at 2.39 to 2.47 Å and 1 Ga at 2.55 Å, and one Ga atom has moved 1.8 Å away from it.", "The defect's own relaxation in HSE06 gained 0.01 eV at +1, 0.01 eV at 0 and 0.01 eV at −1.", "The following capture's numbers are only for information, and aren't settled, since one of its two states isn't counted as stable. At a charge of −1 the defect can capture a hole from the valence-band top, which frees 1.08 eV. The atoms then move, by 5.6 amu^½ Å in mass-weighted distance, and give 0.26 eV to phonons, so the emission peaks at 0.81 eV. By the forces that set off that motion, the phonons' mean energy is 21 meV, and so the Huang–Rhys factor is 13. That makes the band 0.17 eV wide at half its height in the cold, and 0.28 eV at 300 K. The two states' parabolas cross 0.63 eV up, which is the classical barrier to capture without light. Any error in HSE06's gap passes into these energies. This capture is at the level (0/−1), 1.08 eV above the valence-band top and 0.41 eV below the conduction-band bottom. That isn't among the levels above, since the state at a charge of 0 misses being stable by 0.17 eV where it comes nearest. In that state, with one unpaired electron, it has 2 As at 2.38 to 2.47 Å and 1 Ga at 2.48 Å, and one Ga atom has moved 1.4 Å away from it.", "Where Au has a partly filled d or f shell, its levels are less sure, since its starting structures and spins come from semilocal functionals, and a hybrid too can misplace such a shell."], "on DD-RSH-CAM": ["Our DFT code then relaxed the perfect cell and three of the defect's structures in DD-RSH-CAM, on the same lattice. The perfect cell's atoms moved by up to 0.01 Å, which gained 0.00 eV, and the defect's structures were given the same moves beforehand. The valence-band top and the gap of 1.71 eV are DD-RSH-CAM's by our DFT code for the crystal's own cell, whose atoms were relaxed likewise, but on a k-mesh and with its symmetry kept. That hardly changed the gap. DD-RSH-CAM's share of exact exchange falls from 100% at short range to 9% at long range, which is the inverse of the crystal's electronic permittivity, and is half way between at 0.4 Å.", "At each structure's end our DFT code searched for a lower electronic state, with the net spin free. The atoms were held in that search, so it can miss a state that is lower only once they have moved. For the states that count it found none more than 0.03 eV lower.", "With r²SCAN, VASP also relaxed the states that are stable or nearly so in a larger supercell, of 128 atoms whose images lie 16.0 Å apart, and corrected them likewise. That changed their energies by +0.05 eV at +1, +0.11 eV at 0 and +0.16 eV at −1. In that cell they and the perfect crystal were last relaxed with four k-points in place of one, which by itself changed their energies by up to 0.06 eV. DD-RSH-CAM wasn't run in that cell, and its energies at those charges are given the same changes. Any other charge takes the change of the nearest one that was repeated.", "As the Fermi level rises through the gap, the defect's charge goes from +1 to −1. (+1/−1) lies 1.28 eV above the valence-band top and 0.42 eV below the conduction-band bottom. It takes more than one electron at once (negative U), and there the charge 0 lies 0.16 eV higher.", "Counting from the valence-band top, the study from r²SCAN's energies, in HSE06's gap of 1.5 eV, has (+1/−1) at 1.20 eV. That puts (+1/−1) 0.28 eV below HSE06's conduction-band bottom.", "At a charge of +1, it has 2 Ga at 2.45 to 2.69 Å, 3 As at 2.47 to 2.65 Å and 1 Al at 2.64 Å. At a charge of −1, it has 2 As at 2.40 to 2.47 Å and 1 Ga at 2.56 Å, and one Ga atom has moved 1.8 Å away from it.", "The defect's own relaxation in DD-RSH-CAM gained 0.01 eV at +1, 0.01 eV at 0 and 0.01 eV at −1.", "The following capture's numbers are only for information, and aren't settled, since one of its two states isn't counted as stable. At a charge of −1 the defect can capture a hole from the valence-band top, which frees 1.12 eV. The atoms then move, by 5.5 amu^½ Å in mass-weighted distance, and give 0.24 eV to phonons, so the emission peaks at 0.89 eV. By the forces that set off that motion, the phonons' mean energy is 22 meV, and so the Huang–Rhys factor is 11. That makes the band 0.17 eV wide at half its height in the cold, and 0.27 eV at 300 K. The two states' parabolas cross 0.83 eV up, which is the classical barrier to capture without light. Any error in DD-RSH-CAM's gap passes into these energies. This capture is at the level (0/−1), 1.12 eV above the valence-band top and 0.59 eV below the conduction-band bottom. That isn't among the levels above, since the state at a charge of 0 misses being stable by 0.16 eV where it comes nearest. In that state, with one unpaired electron, it has 2 As at 2.38 to 2.48 Å and 1 Ga at 2.49 Å, and one Ga atom has moved 1.4 Å away from it.", "Where Au has a partly filled d or f shell, its levels are less sure, since its starting structures and spins come from semilocal functionals, and a hybrid too can misplace such a shell."]}, "run_times": ["HSE06 single point, with a search for lower states, in our DFT code, 2 runs (64 to 65 atoms): 681 to 1,038 s each on 8 vCPUs (Intel Xeon).", "HSE06 relaxation, with a search for lower states, in our DFT code, 4 runs (64 to 65 atoms): 155 to 1,523 s each on 8 vCPUs (Intel Xeon).", "HSE06 band edges of the host in our DFT code, 2 runs (16 atoms): 21 to 26 s each on 16 vCPUs (AMD EPYC).", "HSE06 relaxation of the host's own cell in our DFT code (16 atoms): 37 s on 16 vCPUs (Intel Xeon).", "DD-RSH-CAM single point, with a search for lower states, in our DFT code, 2 runs (64 to 65 atoms): 693 to 971 s each on 8 vCPUs (Intel Xeon).", "DD-RSH-CAM relaxation, with a search for lower states, in our DFT code, 4 runs (64 to 65 atoms): 645 to 1,946 s each on 8 vCPUs (Intel Xeon).", "DD-RSH-CAM band edges of the host in our DFT code, 2 runs (16 atoms): 25 to 32 s each on 16 vCPUs (AMD EPYC).", "DD-RSH-CAM relaxation of the host's own cell in our DFT code (16 atoms): 61 s on 8 vCPUs (AMD EPYC).", "HSE06 single point of a reference in our DFT code (1 atoms): 9 s on 8 vCPUs (AMD EPYC).", "r²SCAN single point, with a search for lower states, in our DFT code, 3 runs (64 to 65 atoms): 90 to 281 s each on 8 vCPUs (Intel Xeon).", "r²SCAN single point of a reference in our DFT code (1 atoms): 3 s on 8 vCPUs (AMD EPYC).", "G₀W₀ of the host in our DFT code (16 atoms): 22 s on 16 vCPUs (AMD EPYC).", "G₀W₀ of a doped supercell in our DFT code, 2 runs (65 atoms): 108 to 111 s each on 16 vCPUs (AMD EPYC)."]}